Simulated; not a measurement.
{"formula": "BaSi2O2N2", "space_group": "Cmc2_1", "property": "electronic permittivity and Born charges", "method": {"name": "HSE06 perturbation theory, with the ions held, on the structure from r²SCAN", "program": "dft", "known_error": "In our tests of HSE06 on 19 crystals without moments, the electronic permittivity was typically 2% from the measured one, and at worst 35% too low."}, "notes": ["The indices and the reflectance, at normal incidence, hold well below the gap and above the vibrations, and the polarisability is by Clausius and Mossotti's relation. A single permittivity is a mean over directions, and the single index and the reflectance follow from the mean electronic permittivity. The principal indices are listed lowest first, and the birefringence is their spread.", "Tensors have x along a and y in the plane of a and b, and a Born tensor is that of the atom at its site's listed position, with a row for each direction of the field.", "The structure's stability wasn't tested in HSE06.", "The remaining notes are on the crystal's structure and ground state.", "The gap in r²SCAN is typically 20 to 30% too narrow, by our tests."], "caution": "Some of these results are doubtful; see the notes after them.", "values": {"electronic_permittivity": 3.49, "refractive_index": 1.87, "principal_refractive_indices": [1.848, 1.857, 1.899], "birefringence": 0.052, "reflectance_below_the_gap": 0.092, "electronic_polarisability_Å3_per_formula_unit": 10.1, "electronic_permittivity_tensor": [[3.41, 0, 0], [0, 3.45, 0], [0, 0, 3.61]], "born_charges_e": [{"site": "Ba", "mean": 2.8, "tensor": [[2.92, 0, 0], [0, 2.53, 0], [0, 0.01, 2.95]]}, {"site": "Si", "mean": 3.16, "tensor": [[2.99, -0.07, 0.04], [-0.25, 3.16, -0.05], [0.09, 0, 3.33]]}, {"site": "O", "mean": -2.12, "tensor": [[-2.56, -0.22, 0.13], [-0.2, -1.8, 0.05], [0.09, 0, -2.01]]}, {"site": "N", "mean": -2.44, "tensor": [[-1.88, 0.43, 0.28], [0.56, -2.63, 0.12], [0.25, 0.17, -2.8]]}]}, "structure": {"cell": {"a": 14.407, "b": 5.333, "c": 4.834}, "sites": [["Ba", "4a", 0, 0.2442, 0], ["Si", "8b", 0.1999, 0.3386, 0.4469], ["O", "8b", 0.0932, 0.2618, 0.5014], ["N", "8b", 0.2207, 0.3676, 0.0927]], "relaxed_in": "r²SCAN", "starting_structure": "a calculated one from the Alexandria database"}, "ground_state": {"method": "r²SCAN", "program": "dft", "energy_above_hull_meV_per_atom": 0, "magnetic_order": "none"}, "notes_on_the_results": {"notes": ["Those differ slightly, which adds to the error of any difference between the runs, and can by itself fail a check.", "The field's k-mesh was a little too coarse. So HSE06's response is corrected by two thirds of the change that r²SCAN shows from that mesh to a converged one, since HSE06's electronic permittivity changed by about that share in our tests. Uncorrected, the mean electronic permittivity is 3.47."]}, "run_times": {"this_property": ["HSE06 single point (14 atoms, 15 k-points): 8 s on 16 vCPUs (AMD EPYC).", "HSE06 DFPT permittivity and Born charges with their ground state (14 atoms, 15 k-points): 2.7 min on 16 vCPUs (AMD EPYC).", "r²SCAN DFPT permittivity and Born charges with their ground state (14 atoms, 15 k-points): 47 s on 4 vCPUs (AMD EPYC).", "r²SCAN DFPT permittivity and Born charges with their ground state (14 atoms, 75 k-points, further k-points of its own for the field's response): 11 s on 16 vCPUs (AMD EPYC).", "Together these used 52 vCPU-minutes."]}}